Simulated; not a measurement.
{"film": "amorphous InGaZnO₄ (cooled at 3 K/ps)", "defect": "one added H", "method": "Plane-wave PAW DFT in VASP 6.6.1, with the potentials In_d, Ga_d_GW, Zn, O and H, at 450 eV, in a periodic amorphous cell of about 72 metal atoms, made self-consistent at the one k-point (¼, ¼, ¼). Each run begins with a rough one in PBEsol, which in a charged cell gives a BRMIX warning, as it starts from neutral atoms. Every run is a single point at a structure that r²SCAN relaxed in our DFT code, in a cell that a learned potential had quenched. A defect's structure is a minimum from a search about one site. It needn't be the lowest there, nor its charge the stable one. The cell has one defect for about 100 O, and a uniform background cancels any charge. Its O are matched to the perfect film's by the least movement, which also names any vacant site, and a distance from the defect is from the nearest of that site and its H. r²SCAN and LAK are meta-GGAs, and HSE06 is a screened hybrid. A quadrupole coupling, as NMR sees it, is C_Q = eQV_zz/h, where V_zz is the largest principal value in size of the electric field gradient at the nucleus, with the atoms at rest and no spin. η is that tensor's asymmetry, from 0 to 1, and near 1 the sign of C_Q means little. Q is 2.85783 for ²H, −25.58 for ¹⁷O, 772 for ¹¹⁵In, 107 for ⁷¹Ga and 122 for ⁶⁷Zn, in mb (Pyykkö, Mol. Phys. 116, 1328, 2018), the last good to 8%. The cores are frozen, so their polarisation is left out. The atoms described are any H, any hydroxyl's O, the nearest metal to any H on metal and, where electrons are trapped, the nearby metal or pair of metals whose spheres gain most s electrons in r²SCAN. Beside an H, those must also match the metals that hold the electrons in our DFT code. If that leaves no O or no metal, the most changed one is added, which is that within 4 Å whose 1s level the defect moves most, up or down. In, Ga and Zn count as bonded to O within 2.65, 2.35 and 2.5 Å, and to H within 2.45, 2.2 and 2.25, and H to O within 1.3.", "film's_making": "The film is modelled by 8 cubic, periodic and stoichiometric cells of 168 atoms, with no surface and no hydrogen of their own. A learned potential cooled each from a melt, at 3 K/ps from 1,900 to 700 K, at no pressure. r²SCAN relaxed the cells to zero pressure, though a cube keeps a shear stress of about 1 GPa, and aged them: it put a vacancy (neutral, and +2) or a proton at each O, or a hydride beside each metal atom, relaxed, undid that and relaxed again, and kept any form that was over 0.04 eV lower with no O–O or metal–metal bond. A wider search can still find lower ones. A sputtered or ALD film isn't made so, and its structure may differ.", "known_errors": "Against PySCF's r²SCAN with all electrons in 11 small molecules, the gradients at In, Ga and Zn were on average 10 to 12% too small with the usual potentials, and 2 to 4% with semicore ones, which free the next s and p shells. With either they were about 4% too small at O, and 3% too large at H. In four cells of amorphous InGaZnO₄, semicore potentials raised In's by 10%, Ga's by 9% and Zn's by 4%. No value here is corrected for that. In five defects' cells with the usual potentials, a cutoff of 600 eV or four k-points moved an element's in r²SCAN by under 1% on average. No larger cell was tried, and no second code has repeated a film.", "lab_check": "Against seven measured couplings of Zn, Ga and O in crystalline oxides and hydroxides, r²SCAN's median miss was 20%, which misses our bar of 15%, LAK's 20% and HSE06's 18%. r²SCAN's were 20 to 26% too small at three Ga, 43% at the one Zn, and up to 17% too large at three O. With semicore potentials, which we tried afterwards, its median miss was 18%. We found none at In or H, or in a film.", "series": "Quadrupole couplings: added H atoms in amorphous InGaZnO₄ (cooled at 3 K/ps)", "cell": {"name": "cell 5, site 91", "atoms_with_no_defect": "In24 Ga24 Zn24 O96", "side_Å": 12.88, "film's_density_g/cm³": 5.88}, "charge": "−1", "hydrogen_is": "a hydroxyl", "atoms_within_4_Å_of_the_defect_or_described_below,_by_their_numbers_in_this_cell,_xyz_in_Å": "H 168: 0.00 0.00 0.00; O 142: -0.91 0.04 0.32; O 91: 0.90 -1.16 1.80; Ga 33: -1.15 -1.47 1.46; O 105: 0.25 2.02 -1.45; In 12: -0.99 2.35 0.26; O 148: 0.49 -2.46 -0.70; O 106: 2.60 -0.37 -0.63; Ga 42: 2.00 -1.81 0.34; O 145: -1.37 -0.56 -2.46; Ga 37: -0.03 -1.78 -2.29; Zn 49: 0.99 0.48 2.87; Ga 29: 0.96 0.95 -2.77; O 146: -0.41 1.83 2.48; O 126: -2.79 -1.88 0.38; Zn 59: -2.86 -1.20 -1.43; O 101: 1.30 -0.84 -3.20; O 139: 2.87 2.07 0.58; Zn 53: -2.39 1.16 2.44; O 167: -2.15 -0.74 2.92; O 160: -0.87 -3.27 1.81", "about_this_form": ["Its H is bonded as at charge +1, and metals nearby trap the two further electrons. Except in Ga-rich films with no In, such forms nearly always lie over their site's form at +1 in HSE06, even with the Fermi level at the conduction edge."], "nuclei": [{"nucleus": "²H of atom 168", "is": "a hydroxyl's H", "neighbours_(and_how_many_O_each_metal_has)": "nearest O at 0.967 and 2.33 Å; its O has Ga at 1.91 Å (5 O), In at 2.31 Å (3 O)", "C_Q_MHz": {"r²SCAN": 0.298, "LAK": 0.298, "HSE06": 0.3}, "η": {"r²SCAN": 0.07, "LAK": 0.07, "HSE06": 0.07}}, {"nucleus": "¹⁷O of atom 142", "is": "a hydroxyl's O", "neighbours_(and_how_many_O_each_metal_has)": "Ga at 1.91 Å (5 O), In at 2.31 Å (3 O); H at 0.967 Å", "from_the_defect_Å": 0.97, "in_the_perfect_film": "Zn at 2.00 Å (5 O), Zn at 2.02 Å (5 O), Zn at 2.05 Å (4 O), In at 2.18 Å (5 O)", "moved_from_there_Å": 1.58, "in_the_perfect_film_in_r²SCAN": {"C_Q_MHz": 2.56, "η": 0.51}, "C_Q_MHz": {"r²SCAN": -7.13, "LAK": -7.42, "HSE06": -7.13}, "η": {"r²SCAN": 0.96, "LAK": 0.87, "HSE06": 0.98}}, {"nucleus": "¹¹⁵In of atom 12", "is": "a metal with a share of the trapped electrons", "neighbours": "O at 2.14, 2.31 and 2.35 Å; nearest metal Zn at 2.77 Å", "from_the_defect_Å": 2.56, "in_the_perfect_film": "O at 2.05, 2.12, 2.18, 2.18 and 2.35 Å; nearest metal Zn at 2.90 Å", "moved_from_there_Å": 1.59, "s_electrons_gained_in_r²SCAN": 0.26, "in_the_perfect_film_in_r²SCAN": {"C_Q_MHz": -299, "η": 0.64}, "C_Q_MHz": {"r²SCAN": -283, "LAK": -293, "HSE06": -302}, "η": {"r²SCAN": 0.65, "LAK": 0.61, "HSE06": 0.65}}], "other_atoms_within_4_Å": {"columns": "the atom (and its neighbours), its distance from the defect in Å, C_Q in MHz in the perfect film in r²SCAN, the same here in r²SCAN, LAK and HSE06, and η here in r²SCAN", "rows": ["O 91 (Ga2Zn2, was InGaZn) 2.33 4.18 -1.94 1.84 -2.03 0.99", "Ga 33 (5 O, was 4 O) 2.37 12.3 -18.6 -18.8 -19.2 0.30", "O 105 (InGaZn) 2.50 4.63 -5.09 -4.83 -5.25 0.87", "O 148 (InGa2) 2.60 5.17 4.34 4.04 4.55 0.70", "O 106 (Ga2Zn) 2.70 -4.55 -5.43 -5.18 -5.60 0.25", "Ga 42 (4 O) 2.72 27.4 -29.4 -29.8 -30.9 0.29", "O 145 (GaZn2) 2.87 4.36 4.04 3.79 4.17 0.18", "Ga 37 (4 O) 2.90 -17.2 -16.8 -16.9 -17.7 0.10", "Zn 49 (4 O) 3.07 24.7 16.1 16.5 16.5 0.67", "Ga 29 (4 O) 3.08 21.6 20.8 20.8 21.7 0.86", "O 146 (InGaZn2) 3.11 -2.14 -2.10 -1.94 -2.24 0.93", "O 126 (InGaZn2) 3.38 -2.34 1.54 1.45 1.63 0.18", "Zn 59 (4 O) 3.41 -17.1 -22.2 -22.6 -22.9 0.39", "O 101 (InGa2) 3.56 5.42 5.60 5.32 5.79 0.56", "O 139 (InGaZn, was In2GaZn) 3.58 2.42 5.09 4.82 5.25 0.09", "Zn 53 (4 O, was 5 O) 3.60 -17.9 22.7 22.8 22.6 0.41", "O 167 (InGaZn, was In2GaZn) 3.70 -2.16 -3.09 -2.90 -3.29 0.74", "O 160 (InGa2, was InGa2Zn) 3.84 -3.90 4.85 4.63 5.01 0.97"]}, "run_times": ["r²SCAN ground state, with core levels and field gradients, in VASP, 2 runs (168 to 169 atoms): 675 to 863 s each on 16 vCPUs (AMD EPYC, Intel Xeon).", "LAK ground state, with core levels and field gradients, in VASP (169 atoms): 722 s on 16 vCPUs (Intel Xeon).", "HSE06 ground state, with core levels and field gradients, in VASP (169 atoms): 3,350 s on 16 vCPUs (Intel Xeon)."]}